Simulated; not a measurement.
{"material": "amorphous Ti₃₉Y₃₅Zr₂₆ oxide", "nominal_atomic_percent": {"O": 64.6, "Ti": 13.81, "Y": 12.39, "Zr": 9.2}, "how_its_cells_were_made": "The learned potential PET-MAD-S 1.6 cooled 6 melts of about 98 atoms (starting temperature 3600 to 4300 K) at 80 to 250 K/ps, with its pressure corrected to DFT's, to 45% of their starting temperature, and then to 300 K in a few ps. VASP, in r²SCAN+rVV10 without spin, then relaxed each glass's atoms and volume at 0 K. Springs kept the hot anions from pairing. So fast a quench leaves more disorder than a real glass has, and the composition may really crystallise or unmix.", "cell": "Number 6 of 6. One cell's values scatter about the glass's.", "atoms_in_the_cell": {"O": 62, "Ti": 13, "Y": 12, "Zr": 9}, "structure": {"method": "A learned potential's quench, last relaxed in r²SCAN+rVV10 by our DFT code.", "cubic_cell_side_angstrom": 10.742, "positions_angstrom": {"O": [[7.25, 5.87, 3.33], [6.76, 0.12, 2.45], [9.27, 8.17, 9.14], [9.48, 3.86, 5.38], [7.95, 7.19, 6.49], [1.46, 0.43, 7.45], [4.65, 2.57, 3.17], [5.36, 0.3, 6.2], [6.47, 3.09, 5.39], [1.21, 3.4, 4.2], [7.93, 10.18, 0.33], [4.86, 5.23, 2.25], [6.92, 3.84, 7.91], [3.83, 8.82, 8.11], [3.75, 7.55, 2.83], [0.75, 8.79, 3.91], [10.35, 1.47, 0.67], [7.36, 9.58, 5.17], [5.43, 8.99, 0.0], [3.88, 5.4, 7.9], [10.02, 9.14, 6.68], [4.7, 2.12, 8.4], [9.89, 8.17, 1.4], [7.02, 3.51, 2.31], [2.79, 7.11, 6.35], [8.89, 8.14, 3.75], [0.22, 4.04, 10.51], [8.51, 5.33, 0.56], [3.3, 10.6, 10.07], [3.89, 4.41, 4.8], [9.91, 0.36, 9.07], [0.33, 0.55, 4.7], [1.46, 4.33, 6.68], [3.61, 6.6, 0.41], [7.58, 7.72, 0.86], [5.89, 1.49, 0.15], [0.07, 6.51, 6.4], [9.27, 10.49, 2.71], [2.17, 1.44, 2.86], [3.13, 2.09, 5.8], [4.27, 10.67, 1.95], [6.38, 8.48, 2.95], [9.19, 5.66, 8.57], [2.67, 2.24, 0.42], [4.99, 8.27, 5.19], [6.67, 9.3, 7.95], [5.87, 5.81, 5.56], [1.48, 6.6, 9.02], [9.52, 3.28, 2.43], [8.56, 0.89, 5.79], [1.14, 6.75, 1.35], [8.16, 2.82, 10.17], [0.95, 9.21, 9.52], [6.45, 6.79, 9.23], [5.8, 4.04, 10.17], [9.95, 5.76, 3.23], [1.62, 6.39, 3.81], [2.6, 4.28, 2.09], [3.01, 10.01, 4.44], [1.48, 10.1, 1.57], [9.96, 2.65, 7.65], [7.28, 1.32, 7.98]], "Ti": [[8.46, 4.75, 2.29], [2.12, 5.84, 7.5], [6.3, 2.38, 9.22], [1.54, 10.59, 3.5], [8.08, 8.98, 2.16], [0.02, 7.39, 2.83], [7.01, 10.63, 6.75], [5.76, 10.58, 0.9], [0.18, 10.03, 8.1], [9.45, 7.2, 7.4], [2.8, 6.09, 2.0], [2.81, 0.52, 0.91], [3.1, 2.9, 4.14]], "Y": [[8.21, 1.68, 1.62], [5.3, 10.26, 4.08], [2.92, 8.32, 9.95], [3.66, 0.23, 7.76], [5.56, 7.09, 1.41], [0.85, 3.04, 1.76], [4.72, 3.7, 6.78], [5.05, 7.26, 7.27], [10.33, 10.06, 0.34], [10.51, 6.25, 10.37], [4.5, 3.39, 1.08], [0.81, 2.19, 6.17]], "Zr": [[10.01, 2.51, 9.63], [0.27, 5.07, 4.95], [7.44, 5.08, 9.52], [8.18, 2.8, 6.48], [6.93, 7.39, 4.71], [2.86, 7.94, 4.57], [7.38, 8.63, 9.73], [9.45, 9.97, 4.77], [5.81, 4.38, 3.9]]}}, "density": {"method": "The volume that VASP's r²SCAN+rVV10 gave after the learned potential's quench.", "known_error": "It was 4% from the measured density (root mean square) in 45 oxide glasses and dense films.", "g_per_cm3": 4.69}, "thermal_conductivity": {"method": "Calculated by the harmonic theory of Allen and Feldman, in r²SCAN+rVV10 without spin, by our plane-wave PAW DFT code. That relaxed the cell's atoms again at its volume, to 0.003 eV/Å, and found its force constants by perturbation theory, at 500 eV and Γ. They were interpolated to 4×4×4 wavevectors, with the long-ranged forces of the Born charges. A mode's diffusivity sums its couplings to the others by the heat flux, and we gave that sum's delta function a Gaussian's standard deviation of 1.2 meV, which is four spacings of the lower half of the modes. The modes have Bose–Einstein statistics, and the structure is frozen at every temperature. Anharmonicity, the long free paths of sound waves, any electrons' heat and a film's interfaces are left out.", "known_error": "It usually reads low, and it failed its check on films. For about 55 bulk oxide glasses at room temperature, it gave a median 0.8 of the measured value, and 0.65 to 1.1 for eight in ten. About a quarter of those were measured as diffusivities, which we multiplied by our own heat capacities. For 19 oxide and nitride films the median was 0.8 too, but that range was 0.5 to 1.6, and it predicted the changes between one laboratory's films no better than assuming none. In–Zn and In–Ga–Zn oxides read 0.45 to 0.75, and no oxide of Hf or Zr could be checked. Other temperatures are nearly unchecked, and the cold values can be much lower still, as Si₃N₄'s was at 100 K.", "at_300_k_w_per_m_k": 0.956, "along_x_y_and_z_at_300_k_w_per_m_k": [0.997, 0.957, 0.914], "by_temperature_w_per_m_k": {"100 K": 0.471, "150 K": 0.66, "200 K": 0.794, "250 K": 0.889, "300 K": 0.956, "400 K": 1.04, "500 K": 1.09, "600 K": 1.11}}, "dielectric_response": {"method": "Perturbation theory in r²SCAN+rVV10 by our DFT code, on a shifted 2×2×2 mesh, with the ions' part from the harmonic modes at Γ. One soft mode can dominate that part in a cell.", "known_error": "These weren't themselves checked against measurements. In 356 oxide cells both constants were a median 2% above those of a method in VASP, whose static constant erred by about 25% against measured oxides. That one was 1.6 to 1.8 times too high for five of nine films with much La or Zr, and only 0.4 to 0.6 of the four highest measured constants, those of Nb₂O₅, SrTa₂O₆, LaLuO₃ and a bismuth borate.", "electronic_dielectric_constant": 4.45, "static_dielectric_constant": 20.2, "mean_born_charges_e": {"O": -2.47, "Ti": 4.52, "Y": 3.99, "Zr": 5.14}}, "notes_on_the_results": {"remarks": ["2 of the 6 melts showed Bragg peaks at first, and ended amorphous only when cooled again, faster."]}, "run_times": ["r²SCAN+rVV10 relaxation, perturbation theory with a field and Allen–Feldman sums in our DFT code (96 atoms): 523 s on 16 vCPUs (AMD EPYC)."]}